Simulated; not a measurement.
{"series": "Ir(CH2CHCH2)(CO)3* + O* → Ir(CH2CCH2)(CO)3* + OH* on Ir(111)", "what_changes": "the layer that covers the face", "about": "These values are gathered from the members' own records, and the series may have further members that aren't given here. A pair of members is compared in the methods that have both. The methods disagree on it if two put it in opposite orders, each by more than any stated margin, and it's otherwise too close to tell if one is within that margin. Signs are counted likewise. A percentage is null where the mean size is within the margin. Agreement between methods doesn't show that they're right.", "quantities": [{"quantity": "the top above the reactants, in eV", "methods_and_checks": ["Plane-wave PAW DFT. rev-vdW-DF2 made the structures and vibrations, from starts that learned potentials proposed, and r²SCAN+rVV10, optB88-vdW and RPBE are single points on those structures. optB88-vdW is close kin to rev-vdW-DF2, so their agreement shows little. RPBE has no dispersion, so it binds large fragments too weakly, to the slab and to each other. A star marks what is adsorbed. Energies are electronic, with no zero-point energy unless they say so. PET-MAD ran with D3 dispersion. A covered cell keeps its whole layer, and no barrier to getting through that is counted. Against 15 barriers of small molecules on Ru, Rh, Ir and NiAl, derived from measurements (three are those of functionals that match molecular beams, one of them RPBE), the mean absolute error was 0.41 eV (46% of the mean size) in rev-vdW-DF2, 0.50 (55%) in r²SCAN+rVV10, 0.35 (39%) in optB88-vdW and 0.16 (18%) in RPBE. On average rev-vdW-DF2 put the 7 from the gas 0.56 eV (77%) too low, the 5 splittings on the surface 0.29 eV (31%) too low and the 3 recombinations 0.28 eV (22%) too high. In rev-vdW-DF2, 29 differences between them of over 0.2 eV (0.87 on average) were 58% off, and 86% had the right sign. So rev-vdW-DF2 missed our pass mark (0.2 eV and 25%, with differences under 50% off and 85% right in sign). RPBE met it. Trends between faces are barely tested. No measured case had a halogen, a precursor or a large ligand, or was on Mo or a silicide. That check is of clean faces. Among spectators only two values were checked, water's binding among O on Ru and CO's barrier to burning among O on Rh (with 0.44 of a layer, against the measured 0.5), and the mean absolute error was 0.18 eV (20% of the mean size) in rev-vdW-DF2, 0.33 (37%) in r²SCAN+rVV10, 0.18 (21%) in optB88-vdW and 0.27 (30%) in RPBE. These are too few for a pass."], "members": [{"member": "none", "rev-vdW-DF2": 1.49, "r²SCAN+rVV10": 1.6, "optB88-vdW": 1.52, "RPBE": 1.7}, {"member": "O*, 12 in the cell, or 7.4 a nm²", "note": "Its own record lists doubts.", "rev-vdW-DF2": 1.59, "r²SCAN+rVV10": 1.66, "optB88-vdW": 1.55, "RPBE": 1.65}], "agreement": {"margin": 0.05, "all methods but RPBE": {"on_each_member's_sign": {"agree": 2, "disagree": 0}, "on_each_pair's_order": {"agree": 0, "disagree": 0, "too_close_to_tell": 1}}, "all methods": {"on_each_member's_sign": {"agree": 2, "disagree": 0}, "on_each_pair's_order": {"agree": 0, "disagree": 0, "too_close_to_tell": 1}}, "r²SCAN+rVV10 against rev-vdW-DF2": {"on_each_member's_sign": {"agree": 2, "disagree": 0}, "on_each_pair's_order": {"agree": 1, "disagree": 0}, "mean_difference": 0.09, "mean_absolute_difference_as_percent_of_the_mean_size": 5.8, "mean_absolute_difference_in_changes_between_members_as_percent_of_their_mean_size": 40.0}, "optB88-vdW against rev-vdW-DF2": {"on_each_member's_sign": {"agree": 2, "disagree": 0}, "on_each_pair's_order": {"agree": 0, "disagree": 0, "too_close_to_tell": 1}, "mean_difference": -0.005, "mean_absolute_difference_as_percent_of_the_mean_size": 2.3, "mean_absolute_difference_in_changes_between_members_as_percent_of_their_mean_size": 70.0}, "RPBE against rev-vdW-DF2": {"on_each_member's_sign": {"agree": 2, "disagree": 0}, "on_each_pair's_order": {"agree": 0, "disagree": 0, "too_close_to_tell": 1}, "mean_difference": 0.135, "mean_absolute_difference_as_percent_of_the_mean_size": 8.8, "mean_absolute_difference_in_changes_between_members_as_percent_of_their_mean_size": 150.0}}}]}